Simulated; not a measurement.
{"formula": "Ca4SnSe5", "space_group": "C2/m", "property": "Seebeck coefficient against doping and temperature", "of": {"carriers": "electrons"}, "method": {"name": "Boltzmann equation at a constant relaxation time, on r²SCAN's bands with spin–orbit coupling and without rVV10", "program": "The DFT code and BoltzTraP2 26.3.1", "known_error": "In our only tests with gaps over 1 eV in r²SCAN, on three oxides and TiCoSb, whose gaps reach 2.2 eV, it fell short of all 14 measured coefficients, typically by a third. Our checks add no k-points between the lines that a note describes, so a value can occasionally be off by several times what they show, above all where many bands cross near an edge, as in a supercell."}, "notes": ["Each mass is that of one parabolic band with as many electrons and the same conductivity or Seebeck coefficient.", "The values without an axis are for grains of all orientations side by side. In so low a symmetry the axes are the conductivity's principal ones, which are found anew at each doping and temperature.", "While one sign of carrier conducts, the coefficient depends on how the relaxation time changes with energy, and not on its length. The second set of values has scattering in proportion to the density of states, which in doped crystals missed measurements by more, nearly always falling short, and sometimes had the wrong sign.", "The highest power factor is sought among the dopings of 10¹⁷ to 10²¹ per cm³ that give the coefficient the carriers' own sign, and leave the Fermi level within 0.5 eV of the gap.", "Doping only moves the Fermi level in the static crystal's bands, which is crude at 10²¹ per cm³. Phonon drag and polarons are left out, and whether the crystal can be so doped or so heated isn't calculated.", "The remaining notes are on the crystal's structure and ground state.", "The gap in r²SCAN+rVV10 is typically 20 to 30% too narrow, by our tests."], "structure": {"cell": {"a": 13.953, "b": 4.191, "c": 10.306, "beta": 119.58}, "sites": [["Ca", "4i", 0.202, 0, 0.798], ["Ca", "4i", 0.4024, 0, 0.6022], ["Sn", "2a", 0, 0, 0], ["Se", "2c", 0, 0, 0.5], ["Se", "4i", 0.2011, 0, 0.3041], ["Se", "4i", 0.3966, 0, 0.1022]], "relaxed_in": "r²SCAN+rVV10", "starting_structure": "a calculated one from the Alexandria database"}, "values": {"net_doping_per_cm3": [1e+18, 1e+19, 1e+20, 1e+21], "seebeck_coefficient_microvolt_per_K": {"300 K": [-496, -303, -133, -34], "600 K": [-596, -399, -210, -68], "900 K": [-651, -453, -260, -98]}, "seebeck_coefficient_with_scattering_by_density_of_states_microvolt_per_K": {"300 K": [-412, -225, -91, -19], "600 K": [-530, -334, -158, -31], "900 K": [-589, -392, -203, -46]}, "seebeck_coefficient_by_axis_microvolt_per_K": {"best conducting": {"300 K": [-483, -291, -128, -35], "600 K": [-589, -392, -206, -74], "900 K": [-650, -452, -260, -108]}, "second": {"300 K": [-491, -298, -131, -35], "600 K": [-593, -396, -209, -68], "900 K": [-650, -452, -260, -95]}, "third": {"300 K": [-530, -332, -143, -31], "600 K": [-608, -410, -215, -61], "900 K": [-653, -454, -258, -86]}}, "conductivity_over_relaxation_time_1e18_per_ohm_m_s": {"300 K": [0.062, 0.62, 6.1, 54], "600 K": [0.06, 0.6, 5.9, 53], "900 K": [0.058, 0.58, 5.7, 50]}, "conductivity_over_relaxation_time_by_axis_1e18_per_ohm_m_s": {"best conducting": {"300 K": [0.079, 0.78, 7.2, 61], "600 K": [0.072, 0.71, 6.9, 61], "900 K": [0.067, 0.67, 6.6, 60]}, "second": {"300 K": [0.063, 0.62, 6.0, 54], "600 K": [0.059, 0.59, 5.8, 53], "900 K": [0.056, 0.56, 5.6, 50]}, "third": {"300 K": [0.043, 0.44, 5.1, 46], "600 K": [0.05, 0.5, 5.1, 45], "900 K": [0.049, 0.49, 4.9, 42]}}, "fermi_level_above_the_conduction_band_bottom_eV": {"300 K": [-0.07, -0.01, 0.08, 0.32], "600 K": [-0.21, -0.09, 0.04, 0.31], "900 K": [-0.38, -0.2, -0.01, 0.29]}, "conductivity_mass_in_electron_masses": {"300 K": [0.46, 0.46, 0.46, 0.52], "600 K": [0.47, 0.47, 0.47, 0.53], "900 K": [0.49, 0.49, 0.49, 0.56]}, "seebeck_mass_in_electron_masses": {"300 K": [1.0, 1.0, 1.1, 1.1], "600 K": [1.1, 1.1, 1.1, 1.2], "900 K": [1.1, 1.1, 1.1, 1.2]}, "highest_power_factor_over_relaxation_time_1e10_W_per_m_K2_s": {"300 K": 11, "600 K": 30, "900 K": 52}, "doping_at_that_power_factor_per_cm3": {"300 K": 1e+20, "600 K": 3e+20, "900 K": 5e+20}, "seebeck_coefficient_at_that_power_factor_microvolt_per_K": {"300 K": -126, "600 K": -135, "900 K": -141}, "gap_of_these_bands_eV": 2.08}, "ground_state": {"method": "r²SCAN+rVV10", "program": "dft", "energy_above_hull_meV_per_atom": 30, "magnetic_order": "none"}, "notes_on_the_results": {"notes": ["The bands have a gap of 2.08 eV, against a gap of 2.10 eV without spin–orbit coupling.", "Within 0.3 eV of their bottom, the conduction bands have minima at the zone-boundary point k = (1, 0, 0) (one valley) and at the zone-boundary point k = (0.5, 0.5, 0) (2 valleys, 0.03 eV higher). Here k is in the reciprocal axes of the conventional cell. Valleys with a barrier of under 15 meV between them count as one. Where two bands cross, the interpolation can make the crossing look like a valley.", "The sums count the calculated bands' states within 1.2 eV of the band edges, with BoltzTraP2's limit on the Fermi function's argument (fd._FD_XMAX) set to 60. For the second set, our script finds the mean squared velocity at each energy in bins of 0.005 meV, on up to eight randomly shifted k-meshes.", "BoltzTraP2 interpolated the bands from 1,103 k-points that symmetry leaves distinct, and misses further points near the edges by about 1 meV. The crystal's lattice planes lie up to 9.0 Å apart, so each k-point near a band edge was put on a line of 12 across the zone, at right angles to those planes. As a check, the sums were repeated with lines of half as many, and with a Fourier series that is smoother from one line to the next, each time with other random shifts. That changes the given tables of Seebeck coefficients and conductivities by 2% or less, with a coefficient's size taken as at least 86 μV/K and at most 500."]}, "run_times": {"this_property": ["r²SCAN single point, 2 runs (10 atoms): 11 s (36 k-points) and 20 s (144 k-points) on 4 vCPUs (AMD EPYC).", "r²SCAN single point with band energies (10 atoms, 36 k-points, bands at 87 k-points): 11 s on 16 vCPUs (AMD EPYC).", "r²SCAN single point with band energies, 2 runs (10 atoms, 36 k-points): 15 s (bands at 30 k-points) and 18 s (bands at 41 k-points) on 4 vCPUs (AMD EPYC).", "r²SCAN+SOC single point with band energies, 3 runs (10 atoms, 36 k-points): from 13 s (bands at 43 k-points) to 53 s (bands at 202 k-points) on 16 vCPUs (AMD EPYC), summing to 1.9 min.", "r²SCAN+SOC single point with band energies, 3 runs (10 atoms, 36 k-points): from 39 s (bands at 237 k-points) to 86 s (bands at 236 k-points) on 16 vCPUs (Intel Xeon), summing to 2.9 min.", "BoltzTraP2, band interpolation and Boltzmann transport, 3 runs (10 atoms, 8 bands): from 14 s (1,103 irreducible k-points) to 15 s (837 irreducible k-points) on 4 vCPUs (Intel Xeon), summing to 44 s.", "BoltzTraP2, band interpolation and search for valleys (10 atoms, 8 bands, 399 irreducible k-points): 3 s on 4 vCPUs (AMD EPYC).", "Together these used 87 vCPU-minutes."]}}